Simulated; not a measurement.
{"material": "amorphous Ti₆₁Sc₃₉ oxide", "family": "amorphous high-κ oxides", "design": {"base": "Ti", "second": "Sc", "second_percent": 39, "third": null, "third_percent": 0, "fourth": null, "fourth_percent": 0, "nitrogen": 0}, "nominal_atomic_percent": {"O": 64.35, "Sc": 13.9, "Ti": 21.75}, "method": "One cell of this glass, which learned potentials quenched from the melt and DFT then relaxed. One cell's values scatter about the glass's. Springs kept the hot anions from pairing. So fast a quench leaves more disorder than a real glass has, and the composition may really crystallise or unmix. VASP then calculated the cells in r²SCAN+rVV10 at one k-point, without spin. A cell counts as relaxed if no force is over 0.15 eV/Å. A learned potential proposes how the ions follow a strain or a field, and directions in which it slides are pinned. That can leave one cell's modulus a fifth too high. The moduli are Voigt's averages, an upper bound. Neighbours are counted within 1.32 times the cation's usual distance to its three nearest anions, and their means are over the cations. The mean bond length averages each kind of bond's median. The formation energy is from the elements' crystals and molecules, whose runs had their own cutoff and k-meshes, with no correction. The electrons' responses are plain r²SCAN's. The spectrum is of independent electrons on a finer mesh, with the empty bands raised by HSE06's shift. Tauc's line is fitted where α is 30,000 to 200,000 per cm, and no gap is given where it ends well below the cells' lowest transitions. The index is at 633 nm, from ε∞ in a finite field, with that spectrum's dispersion.", "check_against_measurements": {"summary": "Against measurements on dense films and bulk glasses of oxides and oxynitrides, this method's mean error, and its root-mean-square error in a change, were: density 1% low and 5% (45 cases); Young's modulus 18% low and 21% (29 cases); index 1% high and 3% (34 cases); dielectric constant κ 3% low and 37% (76 cases); Tauc gap 13% low and 23% (31 cases, and 1 with no value). Over amorphous materials of all sorts, they were 1% high and 2% for 50 bond lengths, and 1% high and 13% for 53 coordination numbers. No formation energy or thermal conductivity was compared.", "properties": {"density": {"bar": "met", "least_change_taken_as_resolved": "12%"}, "Young's modulus": {"bar": "missed, with an error in a change of 21% (23% among films), against a bar of 11% and 64% for predicting no change", "least_change_taken_as_resolved": "26%"}, "refractive index": {"bar": "missed, with an error in a change of 4.1% among films, against a bar of 3.5% and 19% for predicting no change", "least_change_taken_as_resolved": "7%"}, "dielectric constant κ": {"bar": "missed, with an error in a change of 37% (45% among films), against a bar of 15% and 90% for predicting no change", "least_change_taken_as_resolved": "57%"}, "Tauc gap": {"bar": "missed, with an error in a change of 23%, against a bar of 9% and 39% for predicting no change", "least_change_taken_as_resolved": "26%"}, "mean bond length": {"bar": "missed, with an error in a change of 2.7% among films, against a bar of 2% and 22% for predicting no change", "least_change_taken_as_resolved": "4%"}, "mean coordination number": {"bar": "missed, with an error in a change of 13% (15% among films), against a bar of 10% and 69% for predicting no change", "least_change_taken_as_resolved": "17%"}}}, "atoms_in_the_cell": {"O": 65, "Sc": 14, "Ti": 22}, "density_g_per_cm3": 3.946, "youngs_modulus_gpa": 148.452, "mean_coordination": 5.944, "mean_bond_length_angstrom": 2.02, "formation_energy_ev_per_atom": -3.511, "static_dielectric_constant": 24.307, "refractive_index": 2.299, "tauc_gap_ev": 4.291, "bulk_modulus_gpa": 139.581, "shear_modulus_gpa": 56.115, "electronic_dielectric_constant": 5.024, "hse06_gap_between_levels_at_gamma_ev": 4.294, "failures": [], "structure_from_the_learned_potential": {"cubic_cell_side_angstrom": 10.465, "positions_angstrom": {"O": [[4.232, 5.344, 1.644], [6.245, 1.102, 7.675], [1.156, 6.526, 5.049], [7.971, 0.435, 1.841], [3.091, 2.225, 4.516], [8.04, 2.83, 2.816], [9.339, 5.761, 7.516], [0.879, 8.393, 3.142], [7.507, 8.657, 4.271], [1.543, 4.33, 2.955], [3.135, 2.668, 1.122], [10.127, 3.159, 7.805], [6.447, 6.443, 7.502], [6.166, 8.992, 10.341], [8.005, 0.671, 9.523], [5.308, 7.574, 4.837], [6.372, 5.535, 3.071], [8.299, 8.503, 8.946], [9.896, 0.582, 7.711], [9.814, 2.036, 1.043], [2.647, 8.244, 10.367], [0.93, 9.282, 5.42], [7.67, 6.054, 5.33], [8.338, 3.724, 5.761], [1.26, 6.685, 1.363], [5.001, 2.641, 2.834], [5.624, 3.055, 5.512], [4.815, 3.877, 9.798], [6.453, 8.897, 7.183], [8.094, 7.721, 1.436], [2.983, 7.044, 3.335], [8.155, 1.109, 6.069], [6.303, 6.33, 10.074], [0.855, 1.541, 5.844], [1.858, 4.063, 5.813], [10.11, 6.628, 9.649], [4.429, 9.214, 8.594], [3.936, 4.813, 7.277], [0.63, 8.706, 8.012], [2.107, 4.524, 9.996], [1.267, 2.091, 9.915], [3.464, 9.726, 3.908], [4.808, 0.284, 5.902], [3.966, 5.097, 4.822], [10.278, 4.352, 0.622], [6.486, 0.671, 4.044], [5.336, 7.765, 2.199], [4.193, 6.782, 8.975], [1.166, 1.825, 2.674], [2.513, 10.338, 7.662], [9.635, 0.059, 3.826], [1.643, 6.169, 7.874], [6.485, 2.739, 0.837], [8.339, 3.231, 9.625], [8.003, 5.166, 1.364], [3.064, 7.704, 6.235], [4.467, 1.151, 9.6], [5.14, 0.196, 1.906], [8.902, 8.324, 6.386], [9.98, 2.84, 4.311], [9.752, 6.03, 3.211], [2.544, 10.253, 1.377], [3.616, 2.261, 7.388], [6.599, 3.967, 7.943], [10.29, 9.261, 0.628]], "Sc": [[7.952, 10.211, 7.695], [5.552, 9.253, 3.584], [8.177, 4.767, 3.826], [9.648, 6.402, 1.084], [3.331, 1.106, 2.747], [4.245, 9.842, 0.187], [0.315, 4.89, 8.897], [9.629, 8.652, 4.405], [6.468, 2.354, 9.263], [8.207, 9.505, 0.371], [2.632, 8.187, 8.24], [9.774, 1.764, 9.36], [3.125, 2.749, 9.33], [2.985, 6.198, 0.249]], "Ti": [[3.869, 3.389, 5.847], [1.37, 8.811, 1.3], [9.651, 7.619, 8.098], [9.603, 1.507, 2.916], [2.431, 5.901, 6.288], [4.723, 6.254, 3.646], [1.14, 3.037, 1.061], [6.302, 1.41, 5.726], [6.54, 1.429, 2.362], [5.261, 5.212, 8.481], [0.936, 10.392, 6.838], [8.418, 3.469, 0.933], [5.919, 7.963, 8.84], [1.402, 2.986, 4.383], [4.725, 3.609, 1.357], [1.176, 6.117, 3.232], [9.61, 2.29, 6.257], [4.356, 0.463, 7.638], [6.608, 6.673, 1.387], [2.398, 8.421, 4.537], [7.81, 5.036, 6.915], [7.003, 7.759, 5.775]]}}, "structure_relaxed_by_dft": {"cubic_cell_side_angstrom": 10.463, "positions_angstrom": {"O": [[4.215, 5.352, 1.652], [6.24, 1.106, 7.676], [1.166, 6.536, 5.045], [7.985, 0.456, 1.84], [3.11, 2.222, 4.508], [8.038, 2.837, 2.819], [9.307, 5.749, 7.546], [0.889, 8.412, 3.134], [7.51, 8.653, 4.276], [1.507, 4.315, 2.938], [3.148, 2.674, 1.126], [10.137, 3.161, 7.805], [6.428, 6.443, 7.495], [6.174, 8.993, 10.335], [8.01, 0.685, 9.52], [5.304, 7.588, 4.82], [6.353, 5.542, 3.059], [8.309, 8.52, 8.951], [9.901, 0.585, 7.708], [9.824, 2.059, 1.049], [2.632, 8.243, 10.365], [0.913, 9.248, 5.423], [7.624, 6.029, 5.326], [8.356, 3.726, 5.748], [1.255, 6.689, 1.377], [5.012, 2.647, 2.833], [5.628, 3.047, 5.509], [4.812, 3.879, 9.798], [6.461, 8.899, 7.182], [8.102, 7.728, 1.43], [2.977, 7.05, 3.328], [8.161, 1.11, 6.068], [6.32, 6.331, 10.067], [0.865, 1.526, 5.831], [1.851, 4.068, 5.77], [10.113, 6.637, 9.658], [4.43, 9.207, 8.593], [3.912, 4.8, 7.293], [0.63, 8.698, 8.004], [2.096, 4.527, 10.019], [1.275, 2.108, 9.925], [3.472, 9.727, 3.903], [4.833, 0.258, 5.902], [3.982, 5.106, 4.842], [10.267, 4.364, 0.619], [6.487, 0.677, 4.034], [5.333, 7.772, 2.188], [4.193, 6.778, 8.989], [1.177, 1.809, 2.675], [2.522, 10.316, 7.629], [9.635, 0.025, 3.831], [1.631, 6.165, 7.876], [6.491, 2.737, 0.833], [8.349, 3.238, 9.624], [8.014, 5.172, 1.404], [3.068, 7.686, 6.233], [4.451, 1.145, 9.59], [5.148, 0.198, 1.897], [8.898, 8.28, 6.38], [9.973, 2.804, 4.308], [9.744, 6.081, 3.234], [2.556, 10.258, 1.368], [3.601, 2.258, 7.379], [6.59, 3.966, 7.943], [10.291, 9.309, 0.635]], "Sc": [[7.953, 10.219, 7.703], [5.567, 9.262, 3.58], [8.162, 4.782, 3.807], [9.651, 6.406, 1.095], [3.331, 1.114, 2.738], [4.246, 9.84, 0.186], [0.306, 4.893, 8.909], [9.624, 8.596, 4.393], [6.482, 2.352, 9.262], [8.213, 9.517, 0.382], [2.631, 8.183, 8.235], [9.793, 1.762, 9.365], [3.124, 2.757, 9.322], [2.966, 6.202, 0.258]], "Ti": [[3.871, 3.385, 5.836], [1.376, 8.826, 1.302], [9.645, 7.616, 8.098], [9.589, 1.472, 2.913], [2.431, 5.895, 6.291], [4.709, 6.259, 3.64], [1.149, 3.055, 1.08], [6.305, 1.403, 5.722], [6.535, 1.449, 2.359], [5.246, 5.219, 8.478], [0.928, 10.369, 6.829], [8.428, 3.472, 0.938], [5.927, 7.962, 8.841], [1.393, 2.933, 4.391], [4.731, 3.624, 1.354], [1.176, 6.098, 3.238], [9.612, 2.291, 6.253], [4.352, 0.459, 7.635], [6.61, 6.676, 1.384], [2.399, 8.428, 4.533], [7.796, 5.018, 6.913], [6.99, 7.748, 5.785]]}}, "run_times": ["melt and quench on the learned potential PET-MAD-S 1.6 (with VASP's single points, to correct its pressure), 6 runs (101 atoms): 3,259 to 14,993 s each on 4 vCPUs (AMD EPYC, Intel Xeon).", "r²SCAN+rVV10 relaxation in VASP, 6 runs (101 atoms): 520 to 1,389 s each on 16 vCPUs (AMD EPYC, Intel Xeon).", "r²SCAN response to a field in VASP, 4 runs (101 atoms): 1,087 to 2,638 s each on 16 vCPUs (AMD EPYC, Intel Xeon).", "r²SCAN+rVV10 force constants in VASP, 4 runs (101 atoms): 534 to 1,621 s each on 16 vCPUs (AMD EPYC, Intel Xeon).", "r²SCAN+rVV10 elastic constants in VASP, 6 runs (101 atoms): 1,358 to 3,531 s each on 16 vCPUs (AMD EPYC, Intel Xeon).", "HSE06 levels in VASP, 4 runs (101 atoms): 304 to 532 s each on 16 vCPUs (AMD EPYC, Intel Xeon).", "r²SCAN optical spectrum in VASP, 4 runs (101 atoms): 606 to 1,272 s each on 16 vCPUs (AMD EPYC, Intel Xeon)."]}